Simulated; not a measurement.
{"formula": "Ti3O5", "space_group": "P2/c", "property": "effective masses", "method": {"name": "r²SCAN+U without spin–orbit coupling or phonons, as the bare bands' conductivity masses, averaged over each edge's carriers at 300 K", "program": "The DFT code and BoltzTraP2 26.3.1"}, "notes": ["A carrier's mass is the harmonic mean over directions.", "The distance to the next band is the least at one k-point, among the states within 0.1 eV of the edge.", "The moments are held in their order, which a real crystal may have lost at 300 K. Another order, even of nearly the same energy, can halve or double a heavy mass.", "These masses can depend strongly on the U, and with the same U two codes differed by a quarter in one of our tests. Real carriers in such a crystal may hop as small polarons, which are left out.", "Coordinates of k are in the reciprocal axes of the conventional cell.", "The remaining notes are on the crystal's structure and ground state.", "r²SCAN+U can choose the wrong magnetic order, or give one to a crystal that really has none.", "A U can give moments to a compound with one d electron that really has none, as it does the metal SrVO₃, and VO₂, whose ions really pair."], "caution": "Some of these results are doubtful; see the notes after them.", "values": {"electron_mass_mₑ": 5.2, "electron_masses_by_direction_mₑ": {"at 35° from the normal to the ab plane": 3.7, "at 35° from a": 4.5, "along b": 12}, "electron_density_of_states_mass_mₑ": 6.2, "effective_density_of_conduction_states_at_300_K_per_cm3": 3.9e+20, "conduction_bottom_at": "near k = (0.5, 0.37, −0.01)", "distance_to_the_next_conduction_band_of_its_spin_eV": 0.06, "hole_mass_mₑ": 8.1, "hole_masses_by_direction_mₑ": {"at 5° from the normal to the bc plane": 5.2, "along b": 7.2, "at 5° from c": 26}, "hole_density_of_states_mass_mₑ": 9.4, "effective_density_of_valence_states_at_300_K_per_cm3": 7.2e+20, "valence_top_at": "zone-boundary point k = (0.5, 0, 0)", "distance_to_the_next_valence_band_of_its_spin_eV": 0.0}, "structure": {"cell": {"a": 7.153, "b": 5.14, "c": 10.041, "beta": 108.79}, "sites": [["Ti", "4g", 0.1577, 0.2355, 0.3833], ["Ti", "4g", 0.2519, 0.2498, 0.7544], ["Ti", "4g", 0.3424, 0.2535, 0.1193], ["O", "2e", 0, 0.9426, 0.25], ["O", "2f", 0.5, 0.5398, 0.25], ["O", "4g", 0.1231, 0.3973, 0.1758], ["O", "4g", 0.2195, 0.0819, 0.5667], ["O", "4g", 0.2851, 0.4054, 0.9464], ["O", "4g", 0.396, 0.092, 0.3345]], "relaxed_in": "r²SCAN+U (U = 1.4 eV on Ti)", "starting_structure": "a measured one from the Crystallography Open Database"}, "ground_state": {"method": "r²SCAN+U", "program": "dft", "energy_above_hull_meV_per_atom": 0, "magnetic_order": "antiferromagnetic"}, "notes_on_the_results": {"notes": ["The gap of these bands, 0.90 eV, is well under HSE06's, 1.64, but HSE06 can overstate the gaps of such compounds, so either may be the nearer.", "The remaining notes are on the crystal's structure and ground state.", "Against the structure on which the magnetic orders were first compared, the lowest one's relaxation shifts atoms by up to 0.05 Å."], "on_the_method": {"known_error": "We have no test on magnets or on bands as narrow as its electrons' and holes', whose masses depend strongly on the functional and the U, and whose real carriers often hop as small polarons."}}, "run_times": {"this_property": ["r²SCAN+U single point with band energies, 6 runs (32 atoms, 120 k-points, spin-polarised): from 42 s (bands at 1 k-point) to 4.3 min (bands at 295 k-points) on 16 vCPUs (AMD EPYC), summing to 14 min.", "BoltzTraP2, band interpolation and Boltzmann transport (32 atoms, 24 bands, 388 irreducible k-points): 8 s on 4 vCPUs (Intel Xeon).", "Together these used 3.8 vCPU-hours."]}}